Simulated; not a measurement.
{"formula": "Ca2(O2)F5", "space_group": "Cmmm", "property": "electric field gradients and quadrupole couplings", "method": {"name": "r²SCAN", "program": "dft", "known_error": "In our tests on 74 crystals, none a known magnet or with a U, 83 quadrupole couplings lay typically 10% from the measured ones, but small ones can be far off, and in four salts with nearly degenerate d orbitals Fe's Mössbauer splittings were mostly 1.6 to 3 times too large."}, "notes": ["The gradients are for atoms at rest. Vzz is the tensor's principal value of largest size. A coupling is the size of eQVzz/h, for the isotope's tabulated quadrupole moment Q (Stone, IAEA, INDC(NDS)-0833, 2021). A site's number counts its element's sites in the structure's order.", "The gradients are those of the magnetic state, whose order, uneven filling of the orbitals or slight distortion can give a site a gradient or an asymmetry that the structure's symmetry forbids. Where it makes a site's atoms differ, the largest is given. An NQR line leaves out the hyperfine field of that order, which would split it.", "The remaining notes are on the crystal's structure and ground state.", "Where the moments lie on non-metals, the gap in r²SCAN can be far narrower than a hybrid functional's.", "r²SCAN can choose the wrong magnetic order, or give one to a crystal that really has none."], "caution": "The crystal's structure or ground state is in some doubt; see the notes after the results.", "values": {"sites": {"Ca": {"Vzz_1e21_V_per_m2": 1.58, "asymmetry": 0.66, "isotope": "43Ca", "quadrupole_coupling_size_MHz": 1.56, "highest_NQR_line_MHz": 0.318}, "O": {"Vzz_1e21_V_per_m2": -14.5, "asymmetry": 0.02, "Vzz_axis": "along c", "isotope": "17O", "quadrupole_coupling_size_MHz": 8.99, "highest_NQR_line_MHz": 2.7}, "F1": {"Vzz_1e21_V_per_m2": -2.53, "asymmetry": 0.1}, "F2": {"Vzz_1e21_V_per_m2": -0.66, "asymmetry": 0.59}, "F3": {"Vzz_1e21_V_per_m2": 4.41, "asymmetry": 0.62}}}, "structure": {"cell": {"a": 4.265, "b": 14.486, "c": 4.505}, "sites": [["Ca", "4i", 0, 0.1493, 0], ["O", "4j", 0, 0.4604, 0.5], ["F", "2a", 0, 0, 0], ["F", "4i", 0, 0.3107, 0], ["F", "4j", 0, 0.1232, 0.5]], "relaxed_in": "r²SCAN", "starting_structure": "a calculated one from the Alexandria database"}, "ground_state": {"method": "r²SCAN", "program": "dft", "energy_above_hull_meV_per_atom": 118, "magnetic_order": "ferromagnetic", "kind_of_order_is_decided_in_this_method": false}, "notes_on_the_results": {"notes": ["By Löwdin's projections, O's p orbital along the axis of Vzz holds 1.49 electrons, and the two across it 1.20 each on average. These counts move charge from anions to cations, so they compare only between sites with like neighbours, and to about 0.03 electron. They can explain a change of tens of percent in a gradient, but no smaller one.", "The remaining notes are on the crystal's structure and ground state.", "The magnetic order is undecided, since the lowest states are too close to rank with confidence."]}, "run_times": {"this_property": ["r²SCAN single point with electric field gradients (9 atoms, 288 k-points, spin-polarised): 40 s on 4 vCPUs (Intel Xeon).", "r²SCAN single point (9 atoms, 288 k-points, spin-polarised): 95 s on 4 vCPUs (Intel Xeon).", "Together these used 9.0 vCPU-minutes."]}}